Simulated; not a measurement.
{"formula": "RbPu2O7", "space_group": "Imma", "property": "relaxed structure and formation energy", "method": {"name": "r²SCAN", "program": "dft", "known_error": "On compounds of Pa to Cm in our tests, with or without rVV10, it missed over 50 measured formation enthalpies by 0.07 to 0.08 eV per atom and 147 volumes by 2.2% on average."}, "notes": ["A learned potential took the relaxation's first steps, and DFT finished it. No distortion of lower symmetry was looked for, except any that an order of spins or orbitals brings, so the crystal may be unstable against one.", "The values with spin–orbit coupling rest on a further run, with no atom moved and the spins started along c. All the others leave it out. With Pa to Cm we haven't tested the coupling's effect on the formation energy against measurement, and it can differ much between functionals and between programs.", "The hull is built from a list of measured and predicted phases of these elements, in the same method. Most of those were relaxed by a learned potential and then loosely by DFT, which in a few left the potential's cell as it was.", "In our tests the cohesive energies of Th to Cm missed by up to 1 eV per atom.", "The density takes Pu's mass number as 244.", "A label such as Pu1 counts that element's sites, in the structure's order.", "The formation energy is relative to bcc Rb, distorted δ-Pu (not its usual form, antiferromagnetic in r²SCAN, unlike the real metal) and O₂ molecules.", "Our list of phases has no other structure of this formula, so none was compared.", "A partly filled 5f shell has several states in r²SCAN, and a calculation can end in one that is up to 0.1 eV per atom above the lowest, with another gap and another ranking of the magnetic orders. An order of the 5f electrons can distort a crystal far more here than it really does: in our tests it strained a cubic one by 3.5%.", "The moments on plutonium are the spins alone, without the orbital moment, which opposes the spin and is usually as large or larger. The real moments on plutonium, and their order, may be quite different, or they may vanish.", "Plutonium has no stable isotope, so this crystal is radioactive.", "r²SCAN can choose the wrong magnetic order, or give one to a crystal that really has none."], "caution": "Some of these results are doubtful; see the notes after them.", "structure": {"cell": {"a": 6.228, "b": 8.331, "c": 13.085}, "sites": [["Rb", "4a", 0, 0, 0], ["Pu", "4e", 0, 0.25, 0.3365], ["Pu", "4e", 0, 0.25, 0.6563], ["O", "4e", 0, 0.25, 0.4997], ["O", "8h", 0, 0.0151, 0.3352], ["O", "8i", 0.2066, 0.25, 0.1549], ["O", "8i", 0.2105, 0.25, 0.8478]], "relaxed_in": "r²SCAN", "before_relaxation": {"source": "a calculated one from the Alexandria database", "space_group": "Cmmm", "cell": {"a": 6.349, "b": 13.044, "c": 4.172}, "sites": [["Rb", "2a", 0, 0, 0], ["Pu", "4j", 0, 0.34, 0.5], ["O", "2c", 0.5, 0, 0.5], ["O", "4i", 0, 0.3383, 0], ["O", "8q", 0.2086, 0.1529, 0.5]]}}, "values": {"formation_energy_eV_per_atom": -2.406, "energy_above_hull_meV_per_atom": 118, "cohesive_energy_eV_per_atom": 5.12, "band_gap_eV": 0.51, "gap_is_direct": false, "least_direct_gap_eV": 0.58, "density_g_per_cm3": 6.71, "volume_Å3_per_atom": 16.97, "magnetic_order": "ferromagnetic", "kind_of_order_is_decided_in_this_method": false, "net_moment_μB_per_formula_unit": 3.0, "formation_energy_with_spin_orbit_eV_per_atom": -2.489, "band_gap_with_spin_orbit_eV": 0.41, "dimensions_of_bonding": 3, "is_polar": false, "nearest_neighbours_Å": {"Pu–O": 1.8, "Rb–O": 3.17}, "neighbours": {"Rb": "16 O (8 at 3.17 to 3.18 and 8 at 3.75 to 3.79 Å) [2 more O at 4.39 Å]", "Pu1": "7 O (5 at 1.83 to 2.14 and 2 at 2.70 Å) [distorted PuO₇ pentagonal bipyramid]", "Pu2": "5 O (2 at 1.80, 1 at 2.05 and 2 at 2.21 Å, the nearest two 177° apart) [PuO₅ square pyramid; 2 more O at 2.83 Å]", "O1": "2 Pu at 2.05 and 2.14 Å (180° apart) and 4 Rb at 3.75 Å", "O2": "2 Pu at 1.96 and 2.21 Å (177° apart)", "O3": "2 Pu at 1.83 and 2.70 Å (115° apart) and 2 Rb at 3.18 Å", "O4": "1 Pu at 1.80 Å and 2 Rb at 3.17 Å"}, "shortest_distances_of_other_pairs_Å": {"Pu–Pu": 3.85}, "lowest_mixture_of_other_formulas": [{"formula": "RbPuO4", "space_group": "P2_1/c", "share_of_atoms": 0.6, "formation_energy_eV_per_atom": -2.411, "structure_is_by_analogy": true}, {"formula": "PuO2", "space_group": "Fm-3m", "share_of_atoms": 0.3, "formation_energy_eV_per_atom": -3.581, "structure_is_from": "the Materials Project"}, {"formula": "O2", "space_group": "C2/m", "share_of_atoms": 0.1, "formation_energy_eV_per_atom": -0.028, "structure_is_from": "the Materials Project"}], "energy_above_that_mixture_meV_per_atom": 118}, "notes_on_the_results": {"notes": ["The crystal's relaxation began in space group Cmmm with 10 atoms in the primitive cell, and didn't keep that symmetry.", "Through its 7 O, Pu1 shares edges with 2 Pu, and corners with 3 Pu. Through its 5 O, Pu2 shares corners with 3 Pu (Pu–O–Pu 177 to 180°). That count leaves out Rb.", "The strongest bonds, judged by their lengths, form a three-dimensional network, which would be layers without the Pu–O bonds of 2.70 Å or more.", "The magnetic order is undecided, since an order that lay near or below parallel spins in rougher runs has no final run on this structure.", "The band gap is indirect, from a point near k = (0.25, 0, 0) to the zone-boundary point k = (0, 0, 1). Both edges of the gap belong to the majority spin. The least direct gap within one spin lies at a point near k = (0.37, 0, 0.08). r²SCAN puts the filled 5f levels of plutonium too high and the empty ones too low, so the real gap may be much wider than r²SCAN's, as it was by 1.5 to 2 eV in our tests of three dioxides. Here k is in the reciprocal axes of the conventional cell.", "Spin–orbit coupling changes the gap by at most a third, and on average narrows the direct gaps by under a third of the least one, so the bands are taken not to be inverted by it.", "A run with spin–orbit coupling can settle in several states, so it was started both afresh and from the saved density of a run without the coupling. The start from the density gives the values with the coupling, since it ended 29 meV per Pu atom below the fresh start, which had a gap of 0.32 eV. A further start, from very small moments on Pu, ended no lower. These starts can't rule out a still lower state. Each run that read the density was on the DFT code, and its time includes a repeat of the run that saved it."]}, "run_times": {"relaxation_and_ground_state": ["The learned potential PET-OMat, first guess at the structure, which DFT may not use (10 atoms): 9 s on 4 vCPUs (AMD EPYC).", "r²SCAN single point, 7 runs (10 atoms): from 23 s (160 k-points, light settings) to 2.1 min (192 k-points, spin-polarised, light settings) on 4 vCPUs (Intel Xeon), summing to 8.6 min.", "r²SCAN single point, 28 runs (spin-polarised): from 14 s to 3.2 min (both of those: 20 atoms, 96 k-points, light settings) on 16 vCPUs, summing to 28 min.", "r²SCAN relaxation, 8 runs (spin-polarised): from 35 s (10 atoms, 240 k-points, 6 steps) to 5.6 min (20 atoms, 135 k-points, 8 steps) on 16 vCPUs, summing to 21 min.", "r²SCAN single point with band energies, 3 runs (20 atoms, spin-polarised): from 22 s (32 k-points, bands at 14 k-points) to 74 s (120 k-points, bands at 79 k-points) on 16 vCPUs (Intel Xeon), summing to 2.6 min.", "r²SCAN+SOC single point with band energies, 2 runs (20 atoms, 32 k-points): 3.9 min (bands at 14 k-points) and 20 min (with a search for the band edges over many further k-points) on 16 vCPUs (Intel Xeon).", "r²SCAN+SOC single point with band energies, 3 runs (20 atoms, 32 k-points): from 11 min (bands at 14 k-points) to 37 min (with a search for the band edges over many further k-points) on 4 vCPUs (Intel Xeon), summing to 67 min.", "Together these used 25 vCPU-hours."]}}